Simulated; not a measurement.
{"formula": "Te2Br", "space_group": "Cm", "property": "band gap", "method": {"name": "HSE06, without phonons or spin–orbit coupling, but for the values that name the coupling", "program": "dft", "known_error": "In our tests on 150 semiconductors to which it gave 1 to 4 eV, HSE06 missed the measured gap by 0.3 eV on average, and was up to about 1 eV too narrow in ionic ones."}, "notes": ["HSE06's band edges were sought on its k-mesh, at points where the ground state's bands lie at or near their edges, and where its own levels pointed to a narrower gap. So a place that symmetry doesn't fix is usually taken from those bands, and is only rough.", "The change that spin–orbit coupling makes to the gap is from HSE06 made self-consistent with it.", "In our tests on 16 gaps under 4 eV, HSE06 with the coupling was 0.2 eV narrower than measured on average, and it can be 1 eV narrower in an ionic crystal.", "Coordinates of k are in the reciprocal axes of the conventional cell."], "caution": "The crystal's structure or ground state is in some doubt; see the notes after the results.", "values": {"band_gap_eV": 1.06, "gap_type": "indirect", "valence_top_at": "zone-boundary point k = (1, 0, −0.5)", "conduction_bottom_at": "near k = (0.06, 0.48, 0.2)", "least_direct_gap_eV": 1.13, "least_direct_gap_at": "zone-boundary point k = (1, 0, −0.5)", "band_gap_with_spin_orbit_eV": 0.91, "least_direct_gap_with_spin_orbit_eV": 1.0}, "measured": ["Measured on Te2Br (phase not stated): band gap 0.6 eV (single crystal, electrical conductivity vs temperature).", "Measured on Te2Br (phase not stated): optical gap 0.6 eV (powder, diffuse reflectance)."], "structure": {"cell": {"a": 13.764, "b": 4.012, "c": 9.011, "beta": 125.22}, "sites": [["Te", "2a", 0, 0, 0], ["Te", "2a", 0.2038, 0, 0.3996], ["Te", "2a", 0.3622, 0, 0.0185], ["Te", "2a", 0.6078, 0, 0.5049], ["Br", "2a", 0.7184, 0, 0.0681], ["Br", "2a", 0.9914, 0, 0.5947]], "relaxed_in": "r²SCAN+rVV10", "starting_structure": "a calculated one from the Alexandria database"}, "ground_state": {"method": "r²SCAN+rVV10", "program": "dft", "energy_above_hull_meV_per_atom": 15, "band_gap_eV": 0.74, "band_gap_with_spin_orbit_eV": 0.62, "magnetic_order": "none"}, "notes_on_the_results": {"notes": ["The remaining notes are on the crystal's structure and ground state.", "The crystal's relaxation moved far from the starting structure.", "The crystal lies 15 meV per atom above another structure of this formula, a measured one (COD 1527657) in space group Pnma."]}, "run_times": {"this_property": ["HSE06 single point with band energies, 2 runs (6 atoms): 16 s (24 k-points, bands at 4 k-points) and 31 s (81 k-points, bands at 10 k-points) on 16 vCPUs (Intel Xeon).", "HSE06+SOC single point with band energies (6 atoms, 24 k-points, bands at 4 k-points): 2.2 min on 16 vCPUs (Intel Xeon).", "Together these used 49 vCPU-minutes."]}}